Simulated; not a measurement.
{"formula": "Ta5Pd2", "space_group": "I4/mmm", "property": "electric field gradients and quadrupole couplings", "method": {"name": "r²SCAN", "program": "our DFT code", "known_error": "In our tests on 74 crystals, 83 quadrupole couplings of various elements lay typically 10% from the measured ones, and within 25% four times in five, though small ones can be far off."}, "notes": ["The gradients are for atoms at rest. Vzz is the tensor's principal value of largest size. A coupling is the size of eQVzz/h, for the isotope's tabulated quadrupole moment Q (Stone, IAEA, INDC(NDS)-0833, 2021). A site's number counts its element's sites in the structure's order.", "Spin–orbit coupling is left out, which can move the gradients at and beside Ta. In our tests it moved some heavy elements' by next to nothing, and Bi's in Bi₂Se₃ by over half.", "The gradient at Pd is what is left of large parts that cancel. In our repeats of gradients over 0.3 × 10²¹ V/m² that passed our other checks, our DFT code's and VASP's sizes differed by over a quarter at 3 of 36 sites of Pd and 12 of 55 of Pt."], "caution": "Some of these results are doubtful; see the notes after them.", "structure": {"cell": {"a": 3.286, "c": 22.146}, "sites": [["Ta", "2a", 0, 0, 0], ["Ta", "4e", 0, 0, 0.1506], ["Ta", "4e", 0, 0, 0.4257], ["Pd", "4e", 0, 0, 0.2862]], "relaxed_in": "r²SCAN", "starting_structure": "a calculated one from the Alexandria database"}, "values": {"sites": {"Ta1": {"Vzz_1e21_V_per_m2": 3.58, "asymmetry": 0.0, "isotope": "181Ta", "quadrupole_coupling_size_MHz": 275, "highest_NQR_line_MHz": 58.8}, "Ta2": {"Vzz_1e21_V_per_m2": 2.05, "asymmetry": 0.0, "isotope": "181Ta", "quadrupole_coupling_size_MHz": 157, "highest_NQR_line_MHz": 33.7}, "Ta3": {"Vzz_1e21_V_per_m2": 6.81, "asymmetry": 0.0, "isotope": "181Ta", "quadrupole_coupling_size_MHz": 522, "highest_NQR_line_MHz": 112}, "Pd": {"Vzz_1e21_V_per_m2": -8.72, "asymmetry": 0.0, "Vzz_axis": "along c (towards a neighbouring Ta)", "isotope": "105Pd", "quadrupole_coupling_size_MHz": 139, "highest_NQR_line_MHz": 41.7}}}, "ground_state": {"method": "r²SCAN", "program": "our DFT code", "energy_above_hull_meV_per_atom": 2, "magnetic_order": "none"}, "notes_on_the_results": {"notes": ["By Löwdin's projections, Pd's d orbitals hold 9.21 electrons, and dxy + dx²−y² − (dxz + dyz)/2 − dz² is +0.02, with z along the axis of Vzz. These counts move charge from anions to cations, so they compare only between sites with like neighbours, and to about 0.03 electron. A positive imbalance makes Vzz more positive, but uneven p orbitals, which aren't counted, often outweigh it.", "At Ta1, Ta2 and Ta3, a coarser mesh of k-points may change the gradient by up to a quarter, or by 0.04 × 10²¹ V/m² where it is small."]}, "run_times": {"this_property": ["Our DFT code, r²SCAN single point with electric field gradients (7 atoms, 3,125 k-points): 10 s on 16 vCPUs (AMD EPYC).", "Our DFT code, r²SCAN single point with electric field gradients (7 atoms, 1,600 k-points): 13 s on 4 vCPUs (AMD EPYC).", "Our DFT code, r²SCAN single point (7 atoms, 675 k-points): 9 s on 4 vCPUs (AMD EPYC).", "Together these used 4.1 vCPU-minutes."]}}